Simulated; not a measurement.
{"formula": "SnS", "space_group": "Pnma", "property": "point defect", "of": {"defect": "interstitial H"}, "method": {"name": "HSE06 supercell at one k-point, with the atoms held where r²SCAN+rVV10 left them after a search in PBEsol, and corrected for its size", "program": "VASP 6.6.1, with our DFT code for the band gap and the permittivities, our DFT code for the step to the valence-band top, and pydefect 0.10.1 for the correction", "known_error": "Hydrogen's levels were 0.09 eV from measured ones on average in eight semiconductors. Any check of this hybrid's levels against measurement, here or in the notes, used r²SCAN's step from the supercell's highest filled level to the valence-band top. None was repeated with the hybrid's own step, which is used here. That step is calculated in our DFT code, and is taken to be the same in VASP. At its one k-point the perfect supercell has relaxed to a structure that differs by 0.10 Å (root mean square) from the crystal's own cell. The band edges are that cell's, and the supercell's may differ, so the levels' places in the gap are less sure."}, "notes": ["Charges from +1 to −1 were calculated, in a supercell of 48 atoms whose images lie 9.7 Å apart. There, at one mean-value k-point, away from Γ, VASP relaxed twelve defect structures with PBEsol, and then, with r²SCAN+rVV10, the best at each charge that the defect held. A relaxation stops, often at its first step in the second functional, once it is predicted to gain under 4 meV more in the first or 8 meV in the second, and that gain is counted. One that runs out of steps may have up to 50 meV left. The size correction (after Kumagai and Oba) uses a static permittivity of 23 to 33 by axis.", "Only the nearest neighbours are listed, so longer bonds may be left out."], "caution": "The crystal's structure or ground state is in some doubt; see the notes after the results.", "structure": {"cell": {"a": 11.176, "b": 3.956, "c": 4.444}, "sites": [["Sn", "4c", 0.1186, 0.25, 0.1289], ["S", "4c", 0.3501, 0.25, 0.0154]], "relaxed_in": "r²SCAN+rVV10", "starting_structure": "a measured one from the Crystallography Open Database"}, "values": {"host_band_gap_eV": 1.18, "stable_charges": [1, -1], "transition_levels": [{"charges": "+1/-1", "above_valence_band_eV": 0.96, "below_conduction_band_eV": 0.22}]}, "ground_state": {"method": "r²SCAN+rVV10", "program": "our DFT code", "energy_above_hull_meV_per_atom": 0, "magnetic_order": "none"}, "notes_on_the_results": {"notes": ["VASP then ran HSE06 on three of the defect's structures and on the perfect cell, with the atoms held. Those are the states that were stable in r²SCAN or might become so, and the hybrid hasn't tested any other charge. The valence-band top is the perfect cell's highest level, moved by HSE06's own step from its k-point to the true top, and the gap of 1.2 eV is HSE06's by our DFT code. These values leave out spin–orbit coupling, which narrows the ground state's gap by 0.02 eV. The step from the perfect cell's highest filled level to the valence-band top is 0.44 eV, by two HSE06 runs in our DFT code on r²SCAN+rVV10's structures: the perfect supercell at its one k-point, and the crystal's own cell on a k-mesh. Having only one k-point shifts that level, usually downwards through the exact exchange, and counting the step from it cancels that error.", "As the Fermi level rises through the gap, the defect's charge goes from +1 to −1. (+1/−1) lies 0.96 eV above the valence-band top and 0.22 eV below the conduction-band bottom. It takes more than one electron at once (negative U), and there the charge 0 lies 0.21 eV higher by a hydrogen-like estimate.", "Counting from the valence-band top, the study from r²SCAN+rVV10's energies, in the same gap, has (+1/−1) at 0.91 eV.", "At a charge of +1, it has 1 S at 1.35 Å. At a charge of −1, it has 3 Sn at 1.96 to 2.23 Å.", "The remaining notes are on the crystal's structure and ground state.", "At its size, the gap in r²SCAN+rVV10 is typically 20 to 40% too narrow, by our tests, and can be under half the real one."]}, "run_times": {"this_property": ["Our DFT code, r²SCAN single point, 2 runs (8 atoms): 4 s (50 k-points) and 9 s (210 k-points) on 4 vCPUs (Intel Xeon 6975P-C).", "Our DFT code, r²SCAN single point with band energies, 5 runs (8 atoms): from 5 s (50 k-points, bands at 6 k-points) to 11 s (50 k-points, bands at 35 k-points) on 4 vCPUs, summing to 38 s.", "Our DFT code, HSE06 single point with band energies (8 atoms, 72 k-points, bands at 8 k-points): 2.0 min on 16 vCPUs (AMD EPYC).", "Our DFT code, r²SCAN DFPT Γ-point phonons, permittivity and Born charges with their ground state (8 atoms, 120 k-points, 360-point k-mesh for the density and further k-points of its own for the field's response): 6.5 min on 4 vCPUs (Intel Xeon Platinum 8488C).", "pydefect, finite-size charge corrections, 14 runs: 2 to 3 s each on 4 vCPUs, summing to 33 s.", "Our DFT code, HSE06 single point of the perfect supercell for the step to the valence-band top (48 atoms, 1 k-point): 14 s on 16 vCPUs (Intel Xeon).", "Our DFT code, HSE06 single point with band edges for the step to the valence-band top (8 atoms, 126 k-points): 14 s on 16 vCPUs (Intel Xeon).", "Its runs, timed or not, include those on the perfect crystal, and the semilocal search for the defect's structures."]}}